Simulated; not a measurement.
{"formula": "Ca5N2S2", "space_group": "C2/m", "property": "effective masses", "method": {"name": "r²SCAN without spin–orbit coupling or phonons, as the bare bands' conductivity masses, averaged over each edge's carriers at 300 K", "program": "The DFT code and BoltzTraP2 26.3.1", "known_error": "In our tests against HSE06 with spin–orbit coupling, r²SCAN's mean masses were 8% off for the electrons of 12 semiconductors and 13% off for the holes of nine, which were mostly too light."}, "notes": ["A carrier's mass is the harmonic mean over directions.", "The distance to the next band is the least at one k-point, among the states within 0.1 eV of the edge.", "Coordinates of k are in the reciprocal axes of the conventional cell.", "The remaining notes are on the crystal's structure and ground state.", "The gap in r²SCAN is typically 20 to 30% too narrow, by our tests."], "caution": "Some of these results are doubtful; see the notes after them.", "structure": {"cell": {"a": 13.064, "b": 4.607, "c": 7.53, "beta": 124.93}, "sites": [["Ca", "2a", 0, 0, 0], ["Ca", "4i", 0.1191, 0, 0.7338], ["Ca", "4i", 0.3518, 0, 0.6208], ["N", "4i", 0.1126, 0, 0.4173], ["S", "4i", 0.3768, 0, 0.0327]], "relaxed_in": "r²SCAN", "starting_structure": "a calculated one from the Alexandria database"}, "values": {"electron_mass_mₑ": 0.41, "electron_masses_by_direction_mₑ": {"at 8° from c": 0.29, "along b": 0.44, "at 8° from the normal to the bc plane": 0.61}, "electron_density_of_states_mass_mₑ": 0.41, "effective_density_of_conduction_states_at_300_K_per_cm3": 6.6e+18, "conduction_bottom_at": "Γ", "distance_to_the_next_conduction_band_eV": 0.91, "hole_mass_mₑ": 2.2, "hole_masses_by_direction_mₑ": {"along b": 1.5, "at 27° from [101]": 1.9, "at 8° from [10−1]": 4.7}, "hole_density_of_states_mass_mₑ": 2.4, "effective_density_of_valence_states_at_300_K_per_cm3": 9.6e+19, "valence_top_at": "zone-boundary point k = (0, 0, 0.5)", "distance_to_the_next_valence_band_eV": 0.09}, "ground_state": {"method": "r²SCAN", "program": "dft", "energy_above_hull_meV_per_atom": 63, "magnetic_order": "none"}, "notes_on_the_results": {"notes": ["HSE06 puts the valence top at Γ, so the holes' masses may differ from these."]}, "run_times": {"this_property": ["r²SCAN single point with band energies (9 atoms, 45 k-points, bands at 82 k-points): 13 s on 4 vCPUs (AMD EPYC).", "r²SCAN single point with band energies, 4 runs (9 atoms, 45 k-points): from 7 s (bands at 256 k-points) to 10 s (bands at 289 k-points) on 16 vCPUs (AMD EPYC), summing to 32 s.", "BoltzTraP2, band interpolation and Boltzmann transport (9 atoms, 5 bands, 591 irreducible k-points): 7 s on 4 vCPUs (AMD EPYC).", "Together these used 9.9 vCPU-minutes."]}}